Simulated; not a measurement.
{"formula": "TlBi2NiO6", "space_group": "R3", "property": "magnetic ground state among collinear orders", "method": {"name": "r²SCAN+U (U = 2.4 eV on Ni)", "program": "dft", "known_error": "On oxides and halides with a U in our tests, it told rightly whether a magnet has a net moment or is an antiferromagnet in 158 of 184, missed measured ordered moments by 0.3 μB on average, and gave an order to 10 of 11 that really have none. Its competing phases and elements may have used any of our builds. Put on one zero, their energies agreed within 0.13 meV per atom in nine of ten, but about one magnetic run in fifty ended in another state."}, "notes": ["The moments are spins alone, and a site's is that within a sphere whose radius is about 0.4 of its atom's shortest bond.", "A label such as Bi1 counts that element's sites, in the structure's order.", "The values with spin–orbit coupling rest on a further run, with no atom moved and the spins started along c. All the others leave it out.", "In our tests on oxides of divalent Mn or Ni, the gap in r²SCAN with a U was mostly too narrow, by up to 1.8 eV."], "caution": "Some of these results are doubtful; see the notes after them.", "structure": {"cell": {"a": 5.719, "c": 14.714}, "sites": [["Tl", "3a", 0, 0, 0], ["Bi", "3a", 0, 0, 0.2169], ["Bi", "3a", 0, 0, 0.7295], ["Ni", "3a", 0, 0, 0.5139], ["O", "9b", 0.0135, 0.2838, 0.6101], ["O", "9b", 0.0189, 0.6177, 0.7831]], "relaxed_in": "r²SCAN+U (U = 2.4 eV on Ni)", "starting_structure": "a calculated one from the Alexandria database"}, "values": {"magnetic_order": "ferromagnetic", "kind_of_order_is_decided_in_this_method": true, "net_moment_μB_per_formula_unit": 3.0, "magnetisation_T": 0.25, "site_moments_μB": {"Bi1": 0.09, "Ni": 1.73, "O1": 0.2, "O2": 0.15}, "with_spin_orbit": {"sizes_of_spin_moments_μB": {"Ni": 1.73, "O": 0.17}, "net_spin_moment_μB_per_formula_unit": 2.99}, "without_it_on_the_same_k_points": {"sizes_of_spin_moments_μB": {"Ni": 1.73, "O": 0.17}, "net_spin_moment_μB_per_formula_unit": 3.0}, "list_of_orders": [{"order": "parallel spins", "energy_meV_per_magnetic_atom": 0}, {"order": "spins opposed in none of the Ni–Ni pairs at 5.72 Å and half at 5.91 Å", "energy_meV_per_magnetic_atom": 3.9}, {"order": "spins opposed in none of the Ni–Ni pairs at 5.72 Å and all at 5.91 Å", "energy_meV_per_magnetic_atom": 7.7}, {"order": "spins opposed in 2/3 of the Ni–Ni pairs at 5.72 Å and 2/3 at 5.91 Å", "energy_meV_per_magnetic_atom": 13.2}]}, "ground_state": {"method": "r²SCAN+U", "program": "dft", "energy_above_hull_meV_per_atom": 97}, "notes_on_the_results": {"notes": ["By their coarse meshes of k-points, the list's energies can be several meV off.", "This is the lowest state found from six collinear starts. The list's distances and energies, per Ni, are from rougher runs with fewer k-points, on the structure relaxed from parallel spins. With the two compared states relaxed and with the full k-points, the best other state of short period (spins opposed in none of the pairs at 5.72 Å and all at 5.91 Å) lies 7.3 meV per Ni higher. An order that turns over less often, as with two layers up and two down, or unevenly, as with one spin in four, lies closer to parallel spins, at +3.9 meV per Ni with the full k-points, but isn't counted as the best other state. The list leaves out further states, from +15.1 up.", "The electrons with a U may settle in several states, and this is the lowest that a search found in this cell."]}}